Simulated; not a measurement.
{"material": "amorphous SiO₂/largely crystalline HfO₂ with an oxide layer of 50% Al and 50% Sc", "family": "dipole layers between amorphous silica and largely crystalline hafnia", "design": {"dopant": "Sc", "codopant": "Al", "share": 50}, "added_cations_1e14_per_cm2": {"Al": 3.63, "Sc": 3.63}, "method": "Learned potentials made this structure. NEP89 quenched the two films, and PET-MAD relaxed them, and then, with every mass set to 25 u, melted the middle of the stack at 5000 K, held it at 3200 K for 4.5 ps, cooled it to 1400 K in 9 ps and then to 100 K, and relaxed it. r²SCAN at 500 eV (PAW, Γ point, dipole correction) then relaxed it for up to 12 steps, towards 0.12 eV/Å. Atoms tagged 0 stayed where the potentials put them, and those tagged 2 moved as one body. The undoped stacks' and crystalline oxides' values were calculated beforehand in the DFT code, with the same PAW files. A threshold shift is the vacuum step of a blank, which is the same stack with a layer of HfO₂, less this stack's.", "check_against_measurements": "This method missed its check: for six elements, differences between mean shifts were 0.32 V off, where 0.25 was allowed and predicting no change gives 0.44. That supports a large change's direction, and not its size. The other quantities are unchecked. Measured with Al alone, in other stacks: +40 mV for each 10¹⁴/cm² (Suarez-Segovia et al., IEEE Electron Device Letters), and +0.12 V for 0.56 nm of its oxide (Zheng et al., IEEE Transactions on Electron Devices, 2022). Measured with Sc alone, in other stacks: −0.05 V for a whole film of its oxide, with fixed charge taken out (Adachi et al., ECS Transactions 11(4), 157, 2007).", "limits": "There is no silicon channel, gate metal or fixed charge, and the layer was put at the interface by hand. The potentials have no explicit long-range electrostatics. PET-MAD's energies favour large dipoles more than r²SCAN's do, so it probably exaggerates differences between layers. The slab's free faces can set its gap. The melt's height is fixed by an assumed volume for each oxide, which the added thickness mostly repeats.", "note": "This is one small glass. Its step scatters from glass to glass by 0.6 to 1.2 V, depending on the layer, so only the mean of many is a prediction. A state's shares are as the DFT code divides it among the atoms, and another division would give other shares.", "zero_of_the_shifts": "The blank only adds HfO₂ to HfO₂, which should shift nothing, yet its vacuum step lies 0.26 ± 0.05 V from that of the stack with no layer, for an unknown cause. So the zero of these shifts is unsure by about that much, and those from the blank were mostly more negative than the measured ones. This layer's mean shift is negative from the blank and positive from the stack with no layer, so the calculation doesn't show which way it moves a threshold.", "threshold_shift_of_all_cells_V": {"mean": -0.108, "standard_error": 0.071, "cells": 127, "mean_from_the_stack_with_no_layer": 0.156}, "r2SCAN": {"vacuum_step_hafnia_less_silica_eV": -1.543, "slab_gap_eV": 4.004, "highest_filled_state_shares": {"Si": 0.01, "O": 0.94, "Hf": 0.0, "Sc": 0.03, "Al": 0.02}, "lowest_empty_state_shares": {"Si": 0.0, "O": 0.4, "Hf": 0.59, "Sc": 0.01, "Al": 0.0}, "threshold_shift_V": 0.692, "largest_force_left_eV_per_angstrom": 0.055, "dopants": {"Al": {"effective_coordination_number": 4.11, "oxygen_bond_angstrom": 1.796, "share_of_its_oxygens_on_Si": 0.15, "share_of_its_oxygens_on_Hf": 0.69}, "Sc": {"effective_coordination_number": 4.54, "oxygen_bond_angstrom": 2.046, "share_of_its_oxygens_on_Si": 0.28, "share_of_its_oxygens_on_Hf": 0.72}}, "Si_O_Si_bridges": 43, "oxygens_on_one_Si": 10, "O_O_bonds": 0}, "structure_from_the_learned_potentials": {"cell_angstrom": [10.5, 10.5, 29.0], "elements": "Si O Si O O O O O O Si O O O O Si Si O Si O Si O O O O Si O Si Si O O Si O O Si Si Si O O O Si O Si O O O Si Si Si Si O O O O O O O O O O O Si Si O O Si O O Si O O O O O O O Hf Hf O O Hf O O O Hf O O Hf O Hf O O Hf O Hf O O Hf Hf O O Hf O O Hf O O O O Hf Hf Hf O O O O O Hf O Hf O O O O O O O O Hf Hf O O O Hf Hf Hf O O O O O O Hf Hf O Sc Al O O O Sc O Al Sc Al Sc O Al O O O O O O O", "tags": "00010100001101010001111001111001111101100101001000011001000111011110001111212111112121212121211111221211212122221112212222211211122122121222122211111111111111111111", "positions_angstrom": [[9.522, 5.212, 6.652], [1.116, 10.161, 7.862], [8.882, 2.516, 6.645], [0.277, 7.872, 15.375], [2.77, 6.05, 5.819], [8.303, 2.856, 12.701], [8.828, 3.955, 5.868], [6.67, 3.954, 9.218], [2.35, 8.626, 5.937], [1.227, 9.735, 6.272], [2.178, 6.02, 15.799], [9.584, 5.225, 12.745], [7.623, 1.512, 6.378], [4.22, 8.385, 10.19], [9.323, 7.994, 6.591], [3.401, 4.459, 9.38], [2.025, 3.406, 5.557], [4.542, 7.228, 9.102], [2.175, 1.933, 7.607], [2.796, 9.146, 10.44], [8.341, 0.989, 10.919], [0.864, 1.856, 9.791], [2.614, 2.162, 11.89], [5.944, 7.46, 8.284], [6.15, 8.318, 6.904], [2.68, 9.25, 12.047], [9.024, 5.9, 11.344], [10.481, 8.089, 9.613], [2.754, 0.109, 9.705], [8.635, 5.38, 8.019], [1.447, 2.0, 6.15], [7.29, 9.134, 10.76], [6.138, 2.278, 11.158], [7.512, 8.301, 12.184], [9.665, 3.627, 12.932], [1.545, 2.836, 10.893], [1.71, 0.561, 5.429], [4.236, 3.114, 9.64], [7.683, 6.724, 11.672], [3.375, 7.465, 6.387], [9.518, 6.581, 5.809], [7.373, 1.68, 12.047], [7.717, 8.217, 6.484], [4.296, 5.762, 9.753], [3.365, 7.484, 8.013], [2.111, 4.739, 6.533], [1.82, 7.662, 15.783], [8.258, 4.146, 8.994], [6.875, 0.624, 7.544], [3.033, 4.495, 7.828], [9.944, 7.774, 8.097], [6.703, 0.836, 13.218], [0.369, 3.007, 12.018], [5.924, 9.937, 6.996], [8.842, 2.826, 8.243], [9.812, 9.489, 10.07], [4.935, 7.755, 5.932], [0.576, 4.932, 7.031], [10.242, 9.147, 5.903], [1.567, 8.245, 9.87], [8.336, 10.141, 10.017], [5.774, 2.679, 9.648], [5.98, 1.523, 8.536], [10.065, 6.851, 10.574], [2.432, 9.709, 13.564], [8.856, 4.535, 10.442], [5.576, 9.24, 16.029], [1.67, 0.915, 8.76], [10.326, 1.927, 6.273], [8.086, 10.448, 8.389], [2.046, 4.247, 10.271], [2.664, 8.492, 14.618], [6.85, 1.188, 17.707], [8.392, 6.899, 19.914], [1.41, 4.668, 23.566], [10.227, 7.532, 19.419], [8.415, 6.113, 22.036], [0.926, 10.427, 13.658], [4.566, 8.811, 18.856], [1.221, 10.184, 18.329], [8.286, 3.529, 19.299], [1.408, 1.034, 19.89], [6.658, 2.278, 21.56], [9.996, 2.498, 19.436], [1.404, 2.225, 23.503], [2.991, 0.854, 17.9], [3.159, 3.521, 23.142], [9.933, 9.093, 18.224], [6.66, 3.528, 23.147], [1.478, 3.567, 19.609], [4.913, 9.919, 23.563], [3.224, 2.304, 19.43], [10.157, 7.52, 21.545], [3.115, 7.585, 19.352], [8.444, 1.074, 19.966], [10.12, 1.076, 17.931], [10.005, 2.237, 16.134], [5.235, 10.363, 17.556], [6.663, 10.247, 21.749], [8.416, 9.925, 23.56], [6.777, 2.241, 19.422], [3.163, 4.992, 21.751], [8.191, 8.436, 15.905], [6.551, 7.7, 19.447], [10.16, 10.247, 21.739], [10.145, 6.238, 17.8], [3.158, 2.27, 21.555], [6.84, 6.451, 15.115], [4.913, 0.862, 22.04], [10.163, 8.774, 23.129], [1.411, 0.859, 22.028], [10.152, 2.274, 21.549], [1.496, 8.828, 19.743], [3.298, 0.566, 13.908], [4.947, 6.436, 19.921], [8.411, 2.232, 23.512], [4.913, 6.11, 22.039], [4.938, 4.9, 16.188], [3.165, 8.773, 23.133], [6.673, 7.526, 21.554], [3.167, 7.519, 21.55], [3.165, 10.243, 21.742], [4.907, 4.671, 23.571], [1.334, 1.494, 15.846], [6.782, 6.386, 17.898], [1.413, 7.477, 23.498], [4.892, 1.062, 19.87], [1.333, 4.948, 18.172], [8.339, 6.348, 16.613], [8.423, 7.482, 23.511], [6.662, 4.998, 21.757], [3.182, 5.938, 18.184], [8.411, 0.866, 22.034], [1.412, 6.105, 22.032], [1.708, 1.944, 13.666], [4.906, 2.228, 23.516], [2.79, 3.542, 17.277], [4.918, 7.478, 23.509], [8.412, 4.676, 23.567], [10.162, 4.992, 21.746], [1.309, 6.257, 19.851], [6.668, 8.775, 23.139], [10.159, 3.522, 23.138], [1.414, 9.919, 23.553], [5.046, 5.191, 18.187], [6.574, 8.216, 14.999], [5.919, 3.446, 14.158], [9.054, 0.553, 15.615], [6.991, 9.315, 18.469], [9.684, 9.317, 14.541], [8.049, 4.476, 16.028], [3.265, 4.604, 15.791], [8.429, 10.214, 17.417], [2.997, 1.955, 16.376], [5.198, 1.69, 14.195], [2.988, 3.152, 14.757], [6.442, 4.702, 15.19], [2.124, 8.399, 17.265], [4.988, 3.461, 19.124], [8.897, 8.758, 12.895], [10.419, 3.569, 17.573], [4.655, 1.379, 16.145], [6.353, 8.436, 13.282], [10.39, 3.142, 14.337]]}, "structure_after_r2SCAN": {"cell_angstrom": [10.5, 10.5, 29.0], "elements": "Si O Si O O O O O O Si O O O O Si Si O Si O Si O O O O Si O Si Si O O Si O O Si Si Si O O O Si O Si O O O Si Si Si Si O O O O O O O O O O O Si Si O O Si O O Si O O O O O O O Hf Hf O O Hf O O O Hf O O Hf O Hf O O Hf O Hf O O Hf Hf O O Hf O O Hf O O O O Hf Hf Hf O O O O O Hf O Hf O O O O O O O O Hf Hf O O O Hf Hf Hf O O O O O O Hf Hf O Sc Al O O O Sc O Al Sc Al Sc O Al O O O O O O O", "tags": "00010100001101010001111001111001111101100101001000011001000111011110001111212111112121212121211111221211212122221112212222211211122122121222122211111111111111111111", "positions_angstrom": [[9.522, 5.212, 6.652], [1.116, 10.161, 7.862], [8.882, 2.516, 6.645], [0.118, 7.882, 15.275], [2.77, 6.05, 5.819], [8.251, 2.886, 12.652], [8.828, 3.955, 5.868], [6.67, 3.954, 9.218], [2.35, 8.626, 5.937], [1.227, 9.735, 6.272], [1.995, 6.02, 15.701], [9.527, 5.268, 12.727], [7.623, 1.512, 6.378], [4.22, 8.393, 10.181], [9.323, 7.994, 6.591], [3.399, 4.468, 9.376], [2.025, 3.406, 5.557], [4.542, 7.228, 9.102], [2.175, 1.933, 7.607], [2.79, 9.144, 10.418], [8.309, 0.957, 10.947], [0.839, 1.864, 9.764], [2.562, 2.168, 11.851], [5.944, 7.46, 8.284], [6.15, 8.318, 6.904], [2.648, 9.243, 12.019], [8.98, 5.922, 11.312], [10.475, 8.102, 9.608], [2.756, 0.116, 9.701], [8.635, 5.38, 8.019], [1.447, 2.0, 6.15], [7.26, 9.103, 10.653], [6.101, 2.256, 11.141], [7.418, 8.273, 12.078], [9.607, 3.666, 12.871], [1.512, 2.861, 10.853], [1.71, 0.561, 5.429], [4.225, 3.118, 9.627], [7.593, 6.692, 11.58], [3.375, 7.465, 6.387], [9.518, 6.581, 5.809], [7.329, 1.682, 12.042], [7.717, 8.217, 6.484], [4.295, 5.766, 9.757], [3.365, 7.484, 8.013], [2.111, 4.739, 6.533], [1.654, 7.661, 15.692], [8.258, 4.146, 8.994], [6.875, 0.624, 7.544], [3.033, 4.495, 7.828], [9.944, 7.774, 8.097], [6.666, 0.861, 13.233], [0.324, 3.054, 11.964], [5.924, 9.937, 6.996], [8.842, 2.826, 8.243], [9.82, 9.509, 10.066], [4.935, 7.755, 5.932], [0.576, 4.932, 7.031], [10.242, 9.147, 5.903], [1.565, 8.238, 9.848], [8.334, 10.138, 10.004], [5.762, 2.683, 9.636], [5.98, 1.523, 8.536], [10.037, 6.88, 10.579], [2.335, 9.717, 13.516], [8.874, 4.539, 10.431], [5.432, 9.307, 15.888], [1.67, 0.915, 8.76], [10.326, 1.927, 6.273], [8.086, 10.448, 8.389], [2.029, 4.272, 10.249], [2.533, 8.484, 14.553], [6.713, 1.226, 17.575], [8.228, 6.946, 19.785], [1.244, 4.726, 23.432], [10.06, 7.572, 19.277], [8.25, 6.172, 21.901], [0.825, 10.425, 13.568], [4.398, 8.842, 18.703], [1.057, 10.225, 18.216], [8.122, 3.568, 19.162], [1.238, 1.079, 19.756], [6.493, 2.336, 21.426], [9.835, 2.545, 19.31], [1.238, 2.283, 23.369], [2.847, 0.873, 17.784], [2.993, 3.579, 23.008], [9.772, 9.132, 18.085], [6.494, 3.586, 23.012], [1.32, 3.613, 19.488], [4.748, 9.977, 23.428], [3.07, 2.352, 19.293], [9.991, 7.578, 21.41], [2.952, 7.623, 19.208], [8.283, 1.116, 19.837], [9.95, 1.113, 17.819], [9.883, 2.241, 16.038], [5.082, 10.407, 17.432], [6.498, 10.306, 21.615], [8.25, 9.984, 23.426], [6.622, 2.276, 19.289], [2.998, 5.05, 21.616], [8.029, 8.483, 15.765], [6.387, 7.739, 19.31], [9.994, 10.305, 21.604], [9.973, 6.278, 17.673], [2.992, 2.329, 21.42], [6.656, 6.515, 14.976], [4.748, 0.92, 21.906], [9.998, 8.832, 22.994], [1.245, 0.917, 21.893], [9.986, 2.332, 21.414], [1.334, 8.874, 19.621], [3.184, 0.574, 13.88], [4.786, 6.486, 19.787], [8.246, 2.29, 23.378], [4.748, 6.168, 21.905], [4.778, 4.939, 16.06], [2.999, 8.831, 22.998], [6.508, 7.584, 21.419], [3.001, 7.577, 21.416], [3.0, 10.302, 21.608], [4.742, 4.729, 23.436], [1.207, 1.491, 15.755], [6.626, 6.446, 17.761], [1.247, 7.536, 23.364], [4.736, 1.103, 19.737], [1.169, 4.99, 18.048], [8.184, 6.405, 16.46], [8.257, 7.54, 23.376], [6.497, 5.056, 21.622], [3.029, 5.96, 18.058], [8.245, 0.924, 21.9], [1.247, 6.163, 21.897], [1.588, 1.953, 13.589], [4.74, 2.286, 23.382], [2.63, 3.565, 17.164], [4.753, 7.536, 23.374], [8.247, 4.734, 23.433], [9.996, 5.05, 21.612], [1.145, 6.305, 19.714], [6.503, 8.834, 23.004], [9.993, 3.58, 23.004], [1.248, 9.977, 23.419], [4.903, 5.238, 18.06], [6.419, 8.278, 14.857], [5.771, 3.494, 14.021], [8.95, 0.562, 15.489], [6.825, 9.355, 18.339], [9.557, 9.341, 14.43], [7.878, 4.548, 15.878], [3.107, 4.625, 15.689], [8.262, 10.245, 17.281], [2.862, 1.981, 16.266], [5.093, 1.726, 14.11], [2.846, 3.17, 14.665], [6.272, 4.768, 15.043], [1.952, 8.393, 17.168], [4.832, 3.5, 18.99], [8.802, 8.707, 12.794], [10.266, 3.603, 17.45], [4.532, 1.459, 16.062], [6.228, 8.457, 13.13], [10.316, 3.168, 14.268]]}, "run_times": ["melt and quench of 2 cells with the learned potential PET-MAD, 64 runs (164 atoms): 2,060 to 5,225 s each on 4 vCPUs (AMD EPYC, Intel Xeon).", "r²SCAN relaxation, 128 runs (164 atoms): 98 to 963 s each on 16 vCPUs (AMD EPYC, Intel Xeon).", "HSE06 single point, 4 runs (164 atoms): 377 to 1,376 s each on 16 vCPUs (AMD EPYC, Intel Xeon)."]}